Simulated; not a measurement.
{"formula": "BaZrSi3O9", "space_group": "P-6c2", "property": "effective masses", "method": {"name": "r²SCAN without spin–orbit coupling or phonons, as the bare bands' conductivity masses, averaged over each edge's carriers at 300 K", "program": "The DFT code and BoltzTraP2 26.3.1", "known_error": "We have no test on bands as narrow as its holes', whose masses depend strongly on the functional, and whose real carriers often hop as small polarons, while in our tests the electrons' masses of 12 semiconductors were 8% off HSE06's."}, "notes": ["A carrier's mass is the harmonic mean over directions.", "The distance to the next band is the least at one k-point, among the states within 0.1 eV of the edge.", "The remaining notes are on the crystal's structure and ground state.", "The gap in r²SCAN is typically 20 to 30% too narrow, by our tests."], "values": {"electron_mass_mₑ": 2.1, "electron_masses_by_direction_mₑ": {"in the ab plane": 7.9, "along c": 0.83}, "electron_density_of_states_mass_mₑ": 3.9, "effective_density_of_conduction_states_at_300_K_per_cm3": 1.9e+20, "conduction_bottom_at": "Γ", "distance_to_the_next_conduction_band_eV": 0.14, "hole_mass_mₑ": 3.1, "hole_masses_by_direction_mₑ": {"in the ab plane": 9.6, "along c": 1.3}, "hole_density_of_states_mass_mₑ": 7.2, "effective_density_of_valence_states_at_300_K_per_cm3": 4.8e+20, "valence_top_at": "K", "distance_to_the_next_valence_band_eV": 0.1}, "structure": {"cell": {"a": 6.785, "c": 10.059}, "sites": [["Ba", "2a", 0, 0, 0], ["Zr", "2c", "1/3", "2/3", 0], ["Si", "6k", 0.4436, 0.054, 0.25], ["O", "6k", 0.4213, 0.2842, 0.25], ["O", "12l", 0.0857, 0.4061, 0.117]], "relaxed_in": "r²SCAN", "starting_structure": "a calculated one from the Materials Project"}, "ground_state": {"method": "r²SCAN", "program": "dft", "energy_above_hull_meV_per_atom": 0, "magnetic_order": "none"}, "run_times": {"this_property": ["r²SCAN single point with band energies, 5 runs (28 atoms, 48 k-points): from 14 s (bands at 21 k-points) to 64 s (bands at 320 k-points) on 16 vCPUs (AMD EPYC), summing to 3.5 min.", "BoltzTraP2, band interpolation and Boltzmann transport (28 atoms, 10 bands, 340 irreducible k-points): 6 s on 4 vCPUs (AMD EPYC).", "Together these used 57 vCPU-minutes."]}}